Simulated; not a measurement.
{"formula": "NiNSe", "space_group": "P2_1/c", "property": "optical response and colour of a metal", "method": {"name": "r²SCAN+rVV10", "program": "dft", "known_error": "In our tests on 21 metals, its reflectance near 633 nm missed the measured one by 4 percentage points in the median, but by 19 to 28 in copper, TiN and AuAl₂, and in an earlier test by 38 in VN."}, "notes": ["The spectrum is that of independent particles, without local fields or spin–orbit coupling. The free electrons' damping isn't calculated, but taken as 0.1 eV. The transitions between bands are smeared by 0.1 eV, and their lifetimes, which would smooth peaks and dips, are left out.", "A reflectance is a flat surface's at normal incidence, and the colour is that of its mirror reflection in daylight. They and ε are means over polarisations. The film is free-standing and has that mean ε, and the sunlight is AM1.5G. The sphere is far smaller than the wavelength, and a value for a range is a mean over photon energy.", "Local fields would change ε most for light polarised perpendicular to its layers.", "The lowest plasmon is taken as the first energy at which ε₁ rises through zero with an ε₂ under 2, or under 5 if that zero is sharp. The strongest peak of energy loss can lie far higher."], "values": {"unscreened_plasma_energy_of_free_electrons_eV": 2.13, "least_unscreened_plasma_energy_over_polarisations_eV": 0.16, "polarisation_of_plasmon_and_onset": "in the direction in which the crystal conducts best", "lowest_plasmon_eV": 3.91, "interband_onset_eV": null, "width_of_clear_window_above_plasmon_eV": 0.0, "reflectance_percent": {"450 nm": 35, "550 nm": 47, "633 nm": 48, "650 nm": 47}, "permittivity_at_633_nm": {"ε1": 0.78, "ε2": 9.9}, "interband_ε2": {"0.5 eV": 27, "0.75 eV": 22, "1 eV": 21, "1.25 eV": 18, "1.5 eV": 17, "2 eV": 10, "3 eV": 5.4, "5 eV": 3.4}, "colour_CIELAB": {"L*": 73, "a*": -1, "b*": 12, "C*": 12}, "sunlight_absorbed_by_an_opaque_piece_percent": 54, "daylight_through_a_10_nm_film_percent": 44, "width_of_hyperbolic_range_eV": 0.0, "absorption_of_a_small_sphere_in_water_um2_per_um3": {"400 to 700 nm": 25, "700 to 1350 nm": 5.1}, "mean_interband_ε2_from_800_to_2500_nm": 20}, "structure": {"cell": {"a": 10.085, "b": 3.227, "c": 6.411, "beta": 95.3}, "sites": [["Ni", "4e", 0.072, 0.2499, 0.3856], ["N", "4e", 0.4581, 0.057, 0.4474], ["Se", "4e", 0.1618, 0.7501, 0.1488]], "relaxed_in": "r²SCAN+rVV10", "starting_structure": "a calculated one from the Alexandria database"}, "ground_state": {"method": "r²SCAN+rVV10", "program": "dft", "energy_above_hull_meV_per_atom": 130, "magnetic_order": "none"}, "notes_on_the_results": {"notes": ["The free electrons' plasma energy is 2.13 eV (2.6 along c, 2.6 along b and 0.2 perpendicular to the bc plane). The plasmon is given for light polarised in the direction in which the crystal conducts best. That polarisation's ε₁ first rises through zero at 0.69 eV, but with an ε₂ of 35 that is too damped to count as a plasmon. The lowest zero that is sharp, or has little loss, is the plasmon at 3.91 eV.", "Up to 8 eV, the mean ε₂ of the transitions between bands has local peaks of 3.9 at 5.3 eV and 6.4 at 6.4 eV. For light polarised in the direction in which the crystal conducts best, the ε₂ of the transitions between bands is already over 1 at 0.3 eV, the lowest energy that is looked at, so no onset is given. It is over 1 at the plasmon, so no clear window, in which it would stay under 1, opens there.", "At 633 nm, by axis, ε is −4.7 + 12i along c, −4.6 + 12i along b and 12 + 5.3i perpendicular to the bc plane. Depending on the polarisation, the reflectance runs from 33 to 55%, a contrast of 22 points.", "Between 0.5 and 5 eV, a small sphere of it in water absorbs with its most prominent peak at 3.66 eV, where its cross-section for each volume is 79 μm² per μm³ and ε is −2.2 + 2.6i for the polarisation that absorbs most. The sphere's plasmon needs ε₁ near −3.5 and a small ε₂.", "From 1.01 eV to 3.91 eV, ε₁ is negative for one polarisation and positive for another, and that is the widest of several such stretches. But to count as hyperbolic it has to be larger in size than ε₂ in both, and no such range is 0.05 eV wide. Within that stretch it comes nearest at 3.68 eV, where ε is −2.0 + 2.3i along b and 4.6 + 1.5i perpendicular to the bc plane."]}, "run_times": {"this_property": ["r²SCAN+rVV10 single point with independent-particle optics (12 atoms, 294 k-points, 147-point k-mesh for the optics, 161 bands, k·p interpolation between the k-points): 58 s on 16 vCPUs (AMD EPYC)."]}}